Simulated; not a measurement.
{"formula": "LaYV2O8", "space_group": "I-4m2", "property": "dielectric response", "method": {"name": "r²SCAN perturbation theory, at 0 K", "program": "dft", "known_error": "In our tests against measurements, in r²SCAN, electronic permittivities under 5, in transition metals' compounds, were typically 10% off (4 crystals), and static ones under 20 were 4% off (85, mostly measured at room temperature)."}, "notes": ["The indices and the reflectance, at normal incidence, hold well below the gap and above the vibrations, and the polarisability is by Clausius and Mossotti's relation. A single permittivity is a mean over directions, and the single index and the reflectance follow from the mean electronic permittivity. The principal indices are listed lowest first, and the birefringence is their spread.", "Tensors have x along a and y in the plane of a and b, and a Born tensor is that of the atom at its site's listed position, with a row for each direction of the field. An element's sites are numbered in the structure's order.", "The listed frequencies are harmonic, at Γ and transverse, with each degenerate set given once. Stability away from Γ wasn't calculated.", "The static permittivity is for a cell that keeps its shape, so it leaves out any part from a piezoelectric strain.", "The remaining notes are on the crystal's structure and ground state.", "In our tests on thirteen oxides of pentavalent V, the gap in r²SCAN was from 13% narrower than the measured one to 30% wider, and more often wider."], "structure": {"cell": {"a": 7.304, "c": 6.412}, "sites": [["La", "2a", 0, 0, 0], ["Y", "2c", 0, 0.5, 0.25], ["V", "2b", 0, 0, 0.5], ["V", "2d", 0, 0.5, 0.75], ["O", "8i", 0.1848, 0, 0.6645], ["O", "8i", 0.3242, 0, 0.0747]], "relaxed_in": "r²SCAN", "starting_structure": "a guess, made by putting other elements into another crystal's structure, and relaxing or resizing it with learned potentials"}, "values": {"static_permittivity": 12.0, "electronic_permittivity": 3.95, "ionic_permittivity": 8.05, "refractive_index": 1.99, "principal_refractive_indices": [1.921, 1.921, 2.116], "birefringence": 0.196, "reflectance_below_the_gap": 0.109, "electronic_polarisability_Å3_per_formula_unit": 20.2, "static_permittivity_tensor": [[10.2, 0, 0], [0, 10.2, 0], [0, 0, 15.5]], "electronic_permittivity_tensor": [[3.69, 0, 0], [0, 3.69, 0], [0, 0, 4.48]], "born_charges_e": [{"site": "La", "mean": 4.61, "tensor": [[4.37, 0, 0], [0, 4.37, 0], [0, 0, 5.09]]}, {"site": "Y", "mean": 4.42, "tensor": [[4.11, 0, 0], [0, 4.11, 0], [0, 0, 5.03]]}, {"site": "V1", "mean": 3.69, "tensor": [[3.31, 0, 0], [0, 3.31, 0], [0, 0, 4.46]]}, {"site": "V2", "mean": 3.97, "tensor": [[3.39, 0, 0], [0, 3.39, 0], [0, 0, 5.13]]}, {"site": "O1", "mean": -2.04, "tensor": [[-2.93, 0, -1.11], [0, -0.76, 0], [-1.1, 0, -2.44]]}, {"site": "O2", "mean": -2.13, "tensor": [[-3.12, 0, -1.25], [0, -0.78, 0], [-1.28, 0, -2.49]]}], "infrared_active_frequencies_cm-1": [122, 138, 150, 174, 206, 237, 256, 258, 305, 382, 430, 485, 778, 795, 818, 824], "permittivity_that_each_adds": [0.12, 0.01, 0.13, 2.55, 2.48, 0.19, 0.46, 0.64, 0.0, 0.0, 0.03, 0.0, 0.91, 0.28, 0.24, 0.01], "other_optical_frequencies_cm-1": [80, 171, 264, 340, 378, 451, 870, 907], "highest_polar_longitudinal_frequency_cm-1": 953}, "ground_state": {"method": "r²SCAN", "program": "dft", "energy_above_hull_meV_per_atom": 18, "magnetic_order": "none"}, "notes_on_the_results": {"notes": ["Of the 8.05 that the ions add to the mean permittivity, 2.55 comes from the vibration at 174 cm⁻¹ (kinetic energy 55% Y, 25% O and 19% V), 2.48 from that at 206 cm⁻¹ (45% O, 35% Y and 14% V) and 0.91 from that at 778 cm⁻¹ (66% O and 34% V). The lowest vibration that adds 0.1 or more is at 122 cm⁻¹ (32% La, 26% V, 24% O and 18% Y), and adds 0.12. The polar vibrations' mean frequency, weighted by what each adds and taken over inverse squares, is 212 cm⁻¹.", "The lowest optical vibration's kinetic energy is 100% O, and the highest one's 100% O."]}, "run_times": {"this_property": ["r²SCAN DFPT Γ-point phonons, permittivity and Born charges with their ground state (12 atoms, 4×4×4 k-mesh, further k-points of its own for the field's response): 19 s on 16 vCPUs (AMD EPYC)."]}}